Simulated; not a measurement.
{"formula": "RbC2O2", "space_group": "C2/m", "property": "effective masses", "method": {"name": "r²SCAN without spin–orbit coupling or phonons, as the bare bands' conductivity masses, averaged over each edge's carriers at 300 K", "program": "The DFT code and BoltzTraP2 26.3.1"}, "notes": ["A carrier's mass is the harmonic mean over directions.", "The distance to the next band is the least at one k-point, among the states within 0.1 eV of the edge.", "Coordinates of k are in the reciprocal axes of the conventional cell.", "The remaining notes are on the crystal's structure and ground state.", "The gap in r²SCAN is typically 20 to 30% too narrow, by our tests."], "caution": "Some of these results are doubtful; see the notes after them.", "values": {"electron_mass_mₑ": 5.5, "electron_masses_by_direction_mₑ": {"along c": 3.3, "normal to the bc plane": 6.5, "along b": 12}, "electron_density_of_states_mass_mₑ": 6.2, "effective_density_of_conduction_states_at_300_K_per_cm3": 3.8e+20, "conduction_bottom_at": "zone-boundary point k = (1, 0, 0)", "distance_to_the_next_conduction_band_eV": 0.01, "hole_mass_mₑ": 4.7, "hole_masses_by_direction_mₑ": {"along b": 1.9, "at 27° from [10−1]": 13, "at 17° from [101]": 27}, "hole_density_of_states_mass_mₑ": 11, "effective_density_of_valence_states_at_300_K_per_cm3": 8.6e+20, "valence_top_at": "near k = (0, 0.41, 0.5)", "distance_to_the_next_valence_band_eV": 0.49}, "structure": {"cell": {"a": 10.587, "b": 6.816, "c": 4.544, "beta": 92.59}, "sites": [["Rb", "4i", 0.1541, 0, 0.2942], ["C", "8j", 0.0508, 0.3918, 0.894], ["O", "8j", 0.1114, 0.26, 0.7706]], "relaxed_in": "r²SCAN", "starting_structure": "a calculated one from the Materials Project"}, "ground_state": {"method": "r²SCAN", "program": "dft", "energy_above_hull_meV_per_atom": 247, "magnetic_order": "none"}, "notes_on_the_results": {"on_the_method": {"known_error": "We have no test on bands as narrow as its electrons' and holes', whose masses depend strongly on the functional, and whose real carriers often hop as small polarons."}}, "run_times": {"this_property": ["r²SCAN single point with band energies, 2 runs (10 atoms, 60 k-points): 7 s (bands at 1 k-point) and 13 s (bands at 95 k-points) on 4 vCPUs (AMD EPYC).", "r²SCAN single point with band energies, 4 runs (10 atoms, 60 k-points): from 7 s (bands at 298 k-points) to 9 s (bands at 320 k-points) on 16 vCPUs (AMD EPYC), summing to 33 s.", "BoltzTraP2, band interpolation and Boltzmann transport (10 atoms, 3 bands, 621 irreducible k-points): 9 s on 4 vCPUs (AMD EPYC).", "Together these used 11 vCPU-minutes."]}}